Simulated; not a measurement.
{"formula": "ZrSeCl", "space_group": "Pmmn", "property": "band gap", "method": {"name": "HSE06, without phonons or spin–orbit coupling", "program": "dft", "known_error": "In our tests HSE06 closed several narrow gaps, of up to 0.3 eV, and an optical one of 0.75 eV. A zero can also be false where the real crystal has a lower symmetry."}, "notes": ["The calculation keeps the crystal's symmetry, so it could miss a gap that needs orbitals or charges to order, or atoms to pair."], "values": {"band_gap_eV": 0.0}, "structure": {"origin_choice": 2, "cell": {"a": 3.687, "b": 5.275, "c": 7.398}, "sites": [["Zr", "2a", 0.25, 0.25, 0.1122], ["Se", "2b", 0.25, 0.75, 0.1564], ["Cl", "2b", 0.25, 0.75, 0.6423]], "relaxed_in": "r²SCAN+rVV10", "starting_structure": "a calculated one from the Alexandria database"}, "ground_state": {"method": "r²SCAN+rVV10", "program": "dft", "energy_above_hull_meV_per_atom": 11, "band_gap_eV": 0.0, "magnetic_order": "none"}, "notes_on_the_results": {"notes": ["The remaining notes are on the crystal's structure and ground state.", "The crystal's relaxation began in space group P2_1/m with 6 atoms in the primitive cell, and ended within 0.03 Å of the higher symmetry of space group Pmmn."]}, "run_times": {"this_property": ["HSE06 single point with band energies (6 atoms, 96 k-points, bands at 8 k-points): 24 s on 16 vCPUs (AMD EPYC)."]}}